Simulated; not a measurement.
{"formula": "Cu2ZnSnSe4", "space_group": "I-4", "property": "a calculation that gave no result", "of": {"calculation": "band gap's change with temperature"}, "method": {"name": "the non-adiabatic theory of Allen, Heine and Cardona, with r²SCAN's electrons and harmonic phonons from displaced atoms in a supercell", "program": "dft"}, "notes": ["The remaining notes are on the crystal's structure and ground state.", "r²SCAN puts Cu's and Ag's filled d levels too high, so such a compound's gap is typically 0.6 to 1.1 eV too narrow, and can close."], "structure": {"cell": {"a": 5.7, "c": 11.378}, "sites": [["Cu", "2a", 0, 0, 0], ["Cu", "2c", 0, 0.5, 0.25], ["Zn", "2b", 0, 0, 0.5], ["Sn", "2d", 0, 0.5, 0.75], ["Se", "8g", 0.2333, 0.259, 0.1201]], "relaxed_in": "r²SCAN", "starting_structure": "a calculated one from the Materials Project"}, "ground_state": {"method": "r²SCAN", "program": "dft", "energy_above_hull_meV_per_atom": 6, "magnetic_order": "none"}, "notes_on_the_results": {"notes": ["The long polar waves need the crystal's Born charges, which couldn't be had. In r²SCAN the crystal has no gap, or almost none, and so no permittivity."]}, "run_times": {"this_calculation": ["r²SCAN single point, 8 runs (8 atoms): from 30 s (200 k-points) to 60 s (432 k-points) on 4 vCPUs, summing to 6.7 min.", "The learned potential PET-OMAD, relaxation, and quasi-harmonic phonons in supercells (8-atom unit cell): 2.2 min on 4 vCPUs (AMD EPYC).", "r²SCAN single point with band energies, 7 runs (8 atoms, 245 k-points, bands at 150 k-points): 27 to 33 s each on 16 vCPUs (AMD EPYC), summing to 3.6 min.", "The learned potential PET-MAD, relaxation, and quasi-harmonic phonons in supercells (8-atom unit cell): 2.5 min on 4 vCPUs (AMD EPYC).", "Together these used 1.7 vCPU-hours."]}}